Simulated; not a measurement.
{"formula": "AgIrS2", "space_group": "P2/c", "property": "orbital make-up of the electronic states", "method": {"name": "r²SCAN, with Löwdin's projections of the states", "program": "our DFT code", "known_error": "In our tests on 61 crystals, our DFT code and VASP agreed within 0.05 eV on a centre and 1 point on a share nine times in ten, but another choice of orbitals often changes a share by 10 to 60% of itself, and typically moves a centre by 0.1 eV, or by 0.3 for an early metal's d and 0.7 for a metal's p."}, "notes": ["Our DFT code projects the states on free atoms' orbitals, made orthogonal by Löwdin's method, and our own script averages over energy, so counts and shares are approximate.", "A shell's centre is the mean energy of the middle 80% of its filled states, over all its element's atoms, and its marks are the means around their 10% and 90% points. Its count includes its share of the bonds, so a formally empty shell has one too.", "Energies are from the valence-band top, and states are counted down to −12 eV, or −17 for S 3p. A shell may have gaps between its marks, so its centre is a mean and needn't be a level. Weight in a distant band can pull a mark far out, and the centre too.", "The shares of the highest filled and the lowest empty state are means over any states that are degenerate with them. Those within 0.3 eV can differ, since a flatter band nearby can outweigh that state.", "These states are calculated without spin–orbit coupling, which would split Ir 5d.", "The remaining notes are on the crystal's structure and ground state.", "r²SCAN puts Cu's and Ag's filled d levels too high, so such a compound's gap is typically 0.6 to 1.1 eV too narrow, and can close."], "caution": "Some of these results are doubtful; see the notes after them.", "structure": {"cell": {"a": 6.953, "b": 3.572, "c": 6.21, "beta": 99.47}, "sites": [["Ag", "2a", 0, 0, 0], ["Ir", "2f", 0.5, 0.2482, 0.25], ["S", "4g", 0.3282, 0.2426, 0.5504]], "relaxed_in": "r²SCAN", "starting_structure": "a calculated one from the Alexandria database"}, "values": {"filled_shells": {"Ag 4d": {"electrons_per_atom": 9.8, "centre_eV": -4.11, "lower_mark_eV": -5.4, "upper_mark_eV": -3.1}, "Ir 5d": {"electrons_per_atom": 7.6, "centre_eV": -2.84, "lower_mark_eV": -6.1, "upper_mark_eV": -0.8}, "S 3p": {"electrons_per_atom": 4.5, "centre_eV": -4.39, "lower_mark_eV": -6.8, "upper_mark_eV": -1.1}}, "shares_within_0.3_eV_of_the_valence_band_top_percent": {"Ir 5d": 52, "S 3p": 39, "Ag 4d": 5, "the rest": 5}, "shares_within_0.3_eV_of_the_conduction_band_bottom_percent": {"Ir 5d": 39, "S 3p": 17, "Ag 4d": 4, "the rest": 40}, "shares_of_the_highest_filled_state_percent": {"Ir 5d": 45, "S 3p": 39, "Ag 4d": 10, "the rest": 5}, "shares_of_the_lowest_empty_state_percent": {"Ir 5d": 40, "S 3p": 12, "Ag 4d": 4, "the rest": 43}}, "ground_state": {"method": "r²SCAN", "program": "our DFT code", "energy_above_hull_meV_per_atom": 32, "magnetic_order": "none"}, "notes_on_the_results": {"notes": ["The rest of the states lies in shells that aren't named, such as most elements' outer s, or in no orbital, as between the atoms. At the conduction-band bottom it is so large that the named shells are a poor description. Most metals' empty p shells aren't projected on, so their neighbours' counts and shares take in part of that weight.", "The remaining notes are on the crystal's structure and ground state.", "The crystal lies 32 meV per atom above another structure of this formula, one from Alexandria in space group P2_1/m."]}, "run_times": {"this_property": ["Our DFT code, r²SCAN single point with density of states (8 atoms, 200 k-points, 1,152-point k-mesh for the density of states): 11 s on 16 vCPUs (AMD EPYC)."]}}